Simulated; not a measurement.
{"formula": "Hf3Mn4P4", "space_group": "Immm", "property": "altermagnetism and spin splitting", "method": {"name": "r²SCAN", "program": "The DFT code and BoltzTraP2 26.3.1", "known_error": "Its classing of a given order agreed with a second analysis for all 137 antiferromagnets in our tests, and r²SCAN overstated the largest splitting by 40% in the one metal that we set against photoemission (Yang et al., arXiv:2405.12575)."}, "notes": ["The remaining notes are on the crystal's structure and ground state.", "r²SCAN can give a metal moments that are too large, or that the real one lacks, and can choose the wrong order."], "structure": {"cell": {"a": 3.554, "b": 6.964, "c": 12.63}, "sites": [["Hf", "2a", 0, 0, 0], ["Hf", "4j", 0.5, 0, 0.3824], ["Mn", "8l", 0, 0.3029, 0.3248], ["P", "4h", 0, 0.2085, 0.5], ["P", "4i", 0, 0, 0.2236]], "relaxed_in": "r²SCAN", "starting_structure": "a calculated one from the Alexandria database"}, "values": {"is_altermagnet": true, "largest_spin_moment_within_a_sphere_μB": 2.51, "wave_type": "d", "mean_splitting_in_the_top_1_eV_of_filled_states_eV": 0.08, "mean_splitting_in_the_bottom_1_eV_of_empty_states_eV": 0.093, "largest_splitting_in_those_filled_states_eV": 0.339, "largest_spin_polarisation_of_a_current_percent": null, "is_clearly_below_other_sorts_of_order": null, "best_other_order_less_best_altermagnet_meV_per_magnetic_atom": 10}, "ground_state": {"method": "r²SCAN", "program": "dft", "energy_above_hull_meV_per_atom": 76, "magnetic_order": "antiferromagnetic"}, "notes_on_the_results": {"notes": ["In the calculated order, spins are parallel out to 2.70 Å, and opposed in all of the Mn–Mn pairs at 2.75 Å and in none at 3.55 Å. The real crystal's pattern can be another.", "It is an altermagnet, of d-wave type. No translation or inversion takes one spin's atoms to the other's, but a twofold rotation does. So the two spins' bands are split, with a sign that changes across two surfaces through Γ. Of the orders that were searched, the best that isn't an altermagnet lies 30 meV per Mn higher. An order that alternates from cell to cell is no altermagnet. For each of the 4 distinct ways to double the cell, the one that is most like this order was also run, with no atom moved from this order's own relaxed structure. The lowest of those, which alternates across the (011) planes, lies 10 meV per Mn higher. The energy that is given for the best other order counts the lowest of the doubled cells too.", "The splittings leave out spin–orbit coupling, and are between each band and the same band of the other spin at its k-point. A mean splitting is over a mesh of 1,009 k-points that is skewed to keep off the planes where symmetry allows no splitting. The largest splitting found in the top 1 eV of the filled states is 0.34 eV, between −0.99 and −0.65 eV from the Fermi level, at a point near k = (0.14, 0.33, 0.52). Bands are paired in order of energy, which understates a splitting where they cross. By BoltzTraP2, at 300 K and with one relaxation time for both spins, a current is polarised by 2% at most, which is less than the k-mesh resolves. Here k is in the reciprocal axes of the conventional cell."]}, "run_times": {"this_property": ["r²SCAN single point with band energies (11 atoms, 648 k-points, bands at 504 k-points, spin-polarised): 43 s on 16 vCPUs (AMD EPYC).", "BoltzTraP2, band interpolation and Boltzmann transport for one spin (11 atoms, 7 bands, 414 irreducible k-points): 3 s on 16 vCPUs (AMD EPYC).", "r²SCAN single point, 5 runs (spin-polarised): from 21 s (11 atoms, 480 k-points) to 2.6 min (22 atoms, 240 k-points) on 16 vCPUs, summing to 5.5 min.", "Together these used 99 vCPU-minutes."]}}